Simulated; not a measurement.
{"formula": "La3IrSn2", "space_group": "Pnma", "property": "band gap", "method": {"name": "HSE06, without phonons or spin–orbit coupling, but for the values that name the coupling", "program": "dft", "known_error": "In our tests HSE06 closed several narrow gaps, of up to 0.3 eV, and an optical one of 0.75 eV. A zero can also be false where the real crystal has a lower symmetry."}, "caution": "The crystal's structure or ground state is in some doubt; see the notes after the results.", "values": {"band_gap_eV": 0.0, "band_gap_with_spin_orbit_eV": 0.0}, "structure": {"cell": {"a": 12.978, "b": 4.657, "c": 11.957}, "sites": [["La", "4c", 0.057, 0.25, 0.1265], ["La", "4c", 0.2392, 0.25, 0.7967], ["La", "4c", 0.3834, 0.25, 0.0473], ["Ir", "4c", 0.1212, 0.25, 0.3621], ["Sn", "4c", 0.3015, 0.25, 0.4968], ["Sn", "4c", 0.4945, 0.25, 0.8053]], "relaxed_in": "r²SCAN", "starting_structure": "a calculated one from the Alexandria database"}, "ground_state": {"method": "r²SCAN", "program": "dft", "energy_above_hull_meV_per_atom": 0, "band_gap_eV": 0.0, "band_gap_with_spin_orbit_eV": 0.0, "magnetic_order": "none"}, "notes_on_the_results": {"notes": ["The valence and conduction bands overlap, by at least 0.13 eV.", "When HSE06 is made self-consistent with spin–orbit coupling, any gap is still under 0.05 eV.", "The remaining notes are on the crystal's structure and ground state.", "The ground state's bands, in r²SCAN, touch or overlap only slightly, and that functional can close a real gap."]}, "run_times": {"this_property": ["HSE06 single point with band energies (24 atoms, 20 k-points, bands at 10 k-points): 70 s on 32 vCPUs (Intel Xeon).", "HSE06+SOC single point with band energies (24 atoms, 20 k-points, bands at 2 k-points): 13 min on 16 vCPUs (AMD EPYC).", "Together these used 4.0 vCPU-hours."]}}